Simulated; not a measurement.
{"formula": "Sc2WO6", "space_group": "P4_2/mnm", "property": "point defect", "of": {"defect": "interstitial O"}, "method": {"name": "r²SCAN supercell at one k-point, searched from several starting structures in PBEsol, corrected for its size, and set against HSE06's band edges", "program": "VASP 6.6.1, with our DFT code for the band edges and the permittivity, and pydefect 0.10.1 for the correction"}, "notes": ["Charges from 0 to −2 were calculated, in a supercell of 72 atoms whose images lie 9.5 Å apart. There, at one mean-value k-point, away from Γ, VASP relaxed nine defect structures with PBEsol, and then, with r²SCAN, the best at each charge that the defect held. A relaxation stops, often at its first step in the second functional, once it is predicted to gain under 4 meV more in the first or 8 meV in the second, and that gain is counted. One that runs out of steps may have up to 50 meV left. The size correction (after Kumagai and Oba) uses a static permittivity of 34.", "Each charge's spin was chosen at a k-point that splits degenerate levels, and in PBEsol unless another came close there, so a higher one may be the true one. Only its likeliest places were calculated, so a lower one may have been missed. Only the nearest neighbours are listed, so longer bonds may be left out. In such a compound of W, HSE06's gap may be too wide as well as too narrow, and the levels' depths err with it. The edges' error also passes into the formation energies of charged states, and of those with a shallow or localised carrier.", "The remaining notes are on the crystal's structure and ground state.", "The gap in r²SCAN is typically 20 to 30% too narrow, by our tests.", "With spin–orbit coupling a gap in r²SCAN is usually too narrow, so it needn't be nearer the real one than the gap without."], "values": {"host_band_gap_eV": 3.93, "stable_charges": [0, -2], "further_charges_may_be_stable": true, "transition_levels": [{"charges": "0/-2", "above_valence_band_eV": 1.98, "below_conduction_band_eV": 1.96}], "formation_energy_with_fermi_level_at_valence_band_top_eV": {"0": 2.65, "-1": 5.08, "-2": 6.6}, "formation_energy_with_fermi_level_in_mid_gap_eV": 2.65, "growth_for_these_energies": {"favours_the_defect": "most", "chemical_potentials_from_elements_at_0_K_eV": {"O": -1.1}, "in_equilibrium_with": ["O₂ gas at 1000 K and 1 bar"]}, "opposite_growth": {"chemical_potentials_from_elements_at_0_K_eV": {"O": -2.9}, "in_equilibrium_with": ["solid Sc₆WO₁₂ from Alexandria", "solid W₁₇O₄₇ from the Materials Project"], "adds_to_formation_energy_eV": 1.8}, "capture_of_a_carrier": {"charge_before": -1, "captures": "electron", "zero_phonon_line_eV": 2.41, "relaxation_energy_eV": 1.72, "mean_phonon_energy_meV": 53, "huang_rhys_factor": 32.5, "classical_barrier_to_nonradiative_capture_eV": 0.07, "emission_peak_if_radiative_eV": null, "emission_width_at_300_K_eV": null}}, "structure": {"cell": {"a": 4.755, "c": 9.333}, "sites": [["Sc", "4e", 0, 0, 0.3336], ["W", "2a", 0, 0, 0], ["O", "4f", 0.2875, 0.2875, 0], ["O", "8j", 0.3102, 0.3102, 0.347]], "relaxed_in": "r²SCAN", "starting_structure": "a calculated one from the Alexandria database"}, "ground_state": {"method": "r²SCAN", "program": "our DFT code", "energy_above_hull_meV_per_atom": 9, "magnetic_order": "none"}, "notes_on_the_results": {"notes": ["Aligned by the mean electrostatic potential, HSE06's valence-band top lies 0.66 eV below r²SCAN's, and its conduction-band bottom 0.45 eV above r²SCAN's, whose gap is 2.81 eV with the supercell's settings. These values leave out spin–orbit coupling, which narrows the ground state's gap by 0.10 eV. Unless it is said below, a deep level stays put while those edges move, so its depth changes by that edge's shift.", "The level (0/−2) takes more than one electron at once (negative U), and there the charge −1 lies 0.46 eV higher.", "At a charge of −2, it has 4 Sc at 2.17 Å and 4 O at 2.40 Å. At a charge of 0, it has 1 O at 1.49 Å.", "From its element at 0 K, whatever else that would form, it costs 1.10 eV less.", "At a charge of −1 the defect can capture an electron from the conduction-band bottom, which frees 2.41 eV. The atoms then move, by 4.6 amu^½ Å in mass-weighted distance, and give 1.72 eV to phonons, so the emission peaks at 0.70 eV. Of that relaxation, 0.38 eV is the correction for the cell's size, mostly for the ions' polarisation beyond it. The motion and its forces are only those within the cell. By the forces that set off that motion, the phonons' mean energy is 53 meV, and so the Huang–Rhys factor is 32. That makes the band 0.71 eV wide at half its height in the cold, and 0.81 eV at 300 K. The two states' parabolas cross 0.07 eV up, which is the classical barrier to capture without light. Any error in HSE06's gap passes into these energies. This capture is at the level (−1/−2), 1.52 eV above the valence-band top and 2.41 eV below the conduction-band bottom. That isn't among the levels above, since the state at a charge of −1 misses being stable by 0.46 eV where it comes nearest. In that state, with one unpaired electron and 84% of the atoms' spin on two O, it has 3 O at 2.02 to 2.47 Å and 3 Sc at 2.07 to 2.25 Å. Stiff modes rule the phonons' mean energy, so the Huang–Rhys factor is a lower bound. By these energies so much of what the capture frees goes to phonons that it would hardly give light, so its peak and width are only for information. The electron is taken from its band's edge, though by this method it first traps itself in this crystal, by 0.53 eV, which would lower the zero-phonon line by as much. In our tests in GaN, this method's emission peaks were 0.15 to 0.9 eV too low.", "No run was made at a positive charge, since the search stops where PBEsol shows no level of the defect's own for more holes, so such a state isn't ruled out.", "O₂ is taken as no richer than at 1000 K and 1 bar, and all else is at 0 K. With the Fermi level less than 0.63 eV below the conduction-band bottom its energy is below zero, so it would form until it had pushed the Fermi level back.", "The remaining notes are on the crystal's structure and ground state.", "The crystal lies 9 meV per atom above another structure of this formula, one built by analogy with a form of Sc₂TeO₆, in space group P321."], "on_the_method": {"known_error": "This sort of defect wasn't checked systematically, but donors' levels deeper than 0.1 eV were 0.4 eV from measured ones on average, and anion vacancies' 0.6 eV; formation energies were 0.5 eV off for Schottky and Frenkel pairs, nearly all in halides, and a like calculation of neutral oxygen vacancies was 0.8 eV off."}}, "run_times": {"this_property": ["Our DFT code, r²SCAN single point (18 atoms, 75 k-points): 6 s on 4 vCPUs (AMD EPYC).", "Our DFT code, HSE06 single point with band energies (18 atoms, 75 k-points, bands at 3 k-points): 92 s on 16 vCPUs (AMD EPYC).", "Our DFT code, r²SCAN single point with band energies (18 atoms, 108 k-points, bands at 4 k-points): 9 s on 4 vCPUs (AMD EPYC).", "Our DFT code, r²SCAN DFPT Γ-point phonons, permittivity and Born charges with their ground state (18 atoms, 64 k-points, further k-points of its own for the field's response): 36 s on 16 vCPUs (AMD EPYC).", "pydefect, finite-size charge corrections, 8 runs: 2 to 3 s each on 4 vCPUs, summing to 21 s.", "Its runs, timed or not, include those on the perfect crystal, and any on an element, but not those behind its hull of competing phases."]}}